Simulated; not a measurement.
{"formula": "Mg2SiO4", "space_group": "Pnma", "property": "point defect", "of": {"defect": "interstitial O"}, "method": {"name": "r²SCAN supercell at one k-point, searched from several starting structures in PBEsol, corrected for its size, and set against HSE06's band edges", "program": "VASP 6.6.1, with our DFT code for the band edges and the permittivity, and pydefect 0.10.1 for the correction", "known_error": "This sort of defect wasn't checked systematically, but donors' levels deeper than 0.1 eV were 0.4 eV from measured ones on average, and anion vacancies' 0.6 eV; formation energies were 0.5 eV off for Schottky and Frenkel pairs, nearly all in halides, and a like calculation of neutral oxygen vacancies was 0.8 eV off."}, "notes": ["Charges from +2 to −2 were calculated, in a supercell of 112 atoms whose images lie 11.2 Å apart. There, at one mean-value k-point, away from Γ, VASP relaxed 17 defect structures with PBEsol, and then, with r²SCAN, the best at each charge that the defect held. A relaxation stops, often at its first step in the second functional, once it is predicted to gain under 4 meV more in the first or 8 meV in the second, and that gain is counted. One that runs out of steps may have up to 50 meV left. The size correction (after Kumagai and Oba) uses a static permittivity of 6.7 to 7.2 by axis.", "Each charge's spin was chosen in PBEsol, at a k-point that splits degenerate levels, so a higher one may be the true one. Only its likeliest places were calculated, so a lower one may have been missed. Only the nearest neighbours are listed, so longer bonds may be left out. HSE06 often makes so wide a gap too narrow, by a few tenths of an eV or, in the widest, by over 2 eV, so levels may lie further from one edge or both than is given, and one just inside the true gap may be missed. The edges' error also passes into the formation energies of charged states, and of those with a shallow or localised carrier.", "The remaining notes are on the crystal's structure and ground state.", "The gap in r²SCAN is typically 20 to 30% too narrow, by our tests."], "caution": "The crystal's structure or ground state is in some doubt; see the notes after the results.", "structure": {"cell": {"a": 10.184, "b": 5.974, "c": 4.752}, "sites": [["Mg", "4a", 0, 0, 0], ["Mg", "4c", 0.2232, 0.25, 0.4913], ["Si", "4c", 0.4062, 0.25, 0.9259], ["O", "4c", 0.0535, 0.25, 0.7221], ["O", "4c", 0.4085, 0.25, 0.2659], ["O", "8d", 0.163, 0.5326, 0.2764]], "relaxed_in": "r²SCAN", "starting_structure": "a measured one from the Crystallography Open Database"}, "values": {"host_band_gap_eV": 6.7, "stable_charges": [1, 0, -2], "further_charges_may_be_stable": true, "transition_levels": [{"charges": "+1/0", "above_valence_band_eV": 1.06, "below_conduction_band_eV": 5.63}, {"charges": "0/-2", "above_valence_band_eV": 3.76, "below_conduction_band_eV": 2.94}], "formation_energy_with_fermi_level_at_valence_band_top_eV": {"+2": 2.38, "+1": 2.02, "0": 3.08, "-1": 6.92, "-2": 10.6}, "formation_energy_with_fermi_level_in_mid_gap_eV": 3.08, "growth_for_these_energies": {"favours_the_defect": "most", "chemical_potentials_from_elements_at_0_K_eV": {"O": -1.1}, "in_equilibrium_with": ["O₂ gas at 1000 K and 1 bar"]}, "opposite_growth": {"chemical_potentials_from_elements_at_0_K_eV": {"O": -4.83}, "in_equilibrium_with": ["elemental Si", "solid MgO from the Materials Project"], "adds_to_formation_energy_eV": 3.73}, "unpaired_electrons": {"+1": 1, "0": 0, "-2": 0}, "capture_of_a_carrier": {"charge_before": -2, "captures": "hole", "zero_phonon_line_eV": 3.67, "relaxation_energy_eV": 1.55, "mean_phonon_energy_meV": 57, "huang_rhys_factor": 27.3, "classical_barrier_to_nonradiative_capture_eV": 0.73, "emission_peak_if_radiative_eV": 2.13, "emission_width_at_300_K_eV": 0.78}}, "ground_state": {"method": "r²SCAN", "program": "our DFT code", "energy_above_hull_meV_per_atom": 0, "magnetic_order": "none"}, "notes_on_the_results": {"notes": ["Aligned by the mean electrostatic potential, HSE06's valence-band top lies 0.86 eV below r²SCAN's, and its conduction-band bottom 0.19 eV above r²SCAN's, whose gap is 5.65 eV with the supercell's settings. Unless it is said below, a deep level stays put while those edges move, so its depth changes by that edge's shift.", "The level (0/−2) takes more than one electron at once, but there the charge −1 lies 0.09 eV higher, so near that a negative U isn't shown.", "At a charge of −2, it has 1 Si at 1.75 Å and 3 Mg at 2.03 to 2.06 Å. At a charge of 0, it has 1 O at 1.49 Å. At a charge of +1, with one unpaired electron and 79% of the atoms' spin on two O, it has 1 O at 1.36 Å.", "At a charge of +2 it or the atoms near it can rearrange, but the best such structure that was found misses being stable by 0.37 eV where it comes nearest: it has 1 O at 1.42 Å.", "From its element at 0 K, whatever else that would form, it costs 1.10 eV less.", "At a charge of −2 the defect can capture a hole from the valence-band top, which frees 3.67 eV. The atoms then move, by 2.9 amu^½ Å in mass-weighted distance, and give 1.55 eV to phonons, so the emission peaks at 2.13 eV. Of that relaxation, 0.39 eV is the correction for the cell's size, mostly for the ions' polarisation beyond it. The motion and its forces are only those within the cell. By the forces that set off that motion, the phonons' mean energy is 57 meV, and so the Huang–Rhys factor is 27. That makes the band 0.70 eV wide at half its height in the cold, and 0.78 eV at 300 K. The two states' parabolas cross 0.73 eV up, which is the classical barrier to capture without light. Any error in HSE06's gap passes into these energies. This capture is at the level (−1/−2), 3.67 eV above the valence-band top and 3.02 eV below the conduction-band bottom. That isn't among the levels above, since the state at a charge of −1 misses being stable by 0.09 eV where it comes nearest. In that state, with one unpaired electron and 74% of the atoms' spin on one O, it has 1 Si at 1.85 Å, 3 Mg at 2.03 to 2.43 Å and 2 O at 2.25 Å. Stiff modes rule the phonons' mean energy, so the Huang–Rhys factor is a lower bound. The hole is taken from its band's edge, though by this method it first traps itself in this crystal, by 0.74 eV, which would lower the zero-phonon line by as much. In our tests in GaN, this method's emission peaks were 0.15 to 0.9 eV too low.", "O₂ is taken as no richer than at 1000 K and 1 bar, and all else is at 0 K. With the Fermi level less than 1.40 eV below the conduction-band bottom its energy is below zero, so it would form until it had pushed the Fermi level back.", "The remaining notes are on the crystal's structure and ground state.", "Only estimates put some other structures of this formula higher, so one may still be lower. They rest partly on a stored DFT result in ABINIT's r²SCAN, shifted by a fit to the scale of our DFT code's r²SCAN, and partly on structures that a learned potential relaxed, and DFT didn't."]}, "run_times": {"this_property": ["Our DFT code, r²SCAN single point (28 atoms, 36 k-points): 11 s on 4 vCPUs (AMD EPYC).", "Our DFT code, HSE06 single point (28 atoms, 16 k-points): 35 s on 16 vCPUs (AMD EPYC).", "Our DFT code, r²SCAN single point with band energies (28 atoms, 90 k-points, bands at 4 k-points): 19 s on 4 vCPUs (AMD EPYC).", "Our DFT code, r²SCAN DFPT Γ-point phonons, permittivity and Born charges with their ground state (28 atoms, 36 k-points, further k-points of its own for the field's response): 73 s on 16 vCPUs (Intel Xeon).", "pydefect, finite-size charge corrections, 18 runs: 2 to 3 s each on 4 vCPUs, summing to 45 s.", "Its runs, timed or not, include those on the perfect crystal, and any on an element, but not those behind its hull of competing phases."]}}